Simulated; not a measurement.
{"formula": "V2GeC", "space_group": "P6_3/mmc", "property": "the optical frequencies, with the atoms that move in each", "method": {"name": "lattice dynamics at Γ, starting from the crystal as relaxed in r²SCAN+D3", "program": "our DFT code", "run_in": "r²SCAN+D3", "as_run": ["Our DFT code calculated the vibrations at Γ by perturbation theory in r²SCAN+D3, for the relaxed crystal."], "in_general": "The harmonic frequencies at the zone centre of the primitive cell are calculated in the ground state's own method and magnetic order, for a metal or an insulator. They leave out the longitudinal shift, anharmonicity and the rest of the zone, so they can't show that a crystal is stable. Against 15 or more crystals' measurements, r²SCAN's and HSE06's highest frequency was typically 2 or 3% off, more if soft. Our DFT code gives the force constants, or VASP the forces on displaced atoms, from which our own scripts take them. The scripts impose the crystal's symmetry and the acoustic sum rule, and find the modes."}, "notes": ["Our DFT code calculated the vibrations at Γ by perturbation theory in r²SCAN+D3, for the relaxed crystal."], "values": {"lowest_optical_vibration_at_Γ_in_cm⁻¹": 124, "highest_vibration_at_Γ_without_the_longitudinal_shift_in_cm⁻¹": 676}, "structure": {"cell": {"a": 2.984, "c": 11.977}, "sites": [["V", "4f", "1/3", "2/3", 0.5893], ["Ge", "2c", "1/3", "2/3", 0.25], ["C", "2a", 0, 0, 0]], "relaxed_in": "r²SCAN+D3", "starting_structure": "a calculated one from the Materials Project"}, "notes_on_the_results": {"notes": ["Optical vibrations at Γ in cm⁻¹, each with the element that has the largest share of its kinetic energy: 124 (×2, 95% Ge), 128 (×2, 90% V), 169 (×2, 61% Ge), 171 (91% V), 204 (87% Ge), 263 (×2, 95% V), 266 (×2, 100% V), 299 (61% Ge), 328 (100% V), 359 (87% V), 647 (91% C), 649 (90% C), 672 (×2, 90% C), 676 (×2, 90% C).", "Each element's frequency in cm⁻¹, if one of its atoms moved in every primitive cell, all in step, with the other atoms held, as a root mean square over sites and directions: V 268, Ge 172 and C 634. That leaves out the forces between an atom and its own copies, the nearest 3.0 Å away, so an atom that moved alone could be far faster. The root mean square of all the frequencies at Γ, with the three acoustic ones as zero, is 379 cm⁻¹."]}, "run_times": {"this_calculation": ["Our DFT code, r²SCAN+D3 DFPT Γ-point phonons with their ground state (8 atoms, 1,445 k-points): 2.6 min on 16 vCPUs (AMD EPYC)."]}}